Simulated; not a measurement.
{"material": "amorphous Zr₀.₉Hf₀.₁O₂ on 4H-SiC", "family": "amorphous insulators on GaN and silicon carbide", "design": {"channel": "4H-SiC", "host": "Zr", "guest": "Hf", "share": 0.1, "nitrogen": 0}, "what": "one cell of amorphous Zr₀.₉Hf₀.₁O₂", "formula": "Hf3Zr30O66", "method": "Quenched from the melt with the learned potential PET-MAD, which also gave the vibrations, and relaxed with its cell in r²SCAN (our DFT code). The gap with vibrations is from one snapshot, so its difference from the gap at rest is noisy. A gap is at Γ. It passes over one filled level for every 20 anions, and up to as many empty ones that are spread over fewer than ten atoms. The optical permittivity is from r²SCAN in VASP.", "check_against_measurements": {"summary": "Barriers for holes were compared with 18 photoemission values from three groups, mostly of simple oxides on GaN. A change of insulator within one group's values was 0.63 eV off, against 1.03 eV for predicting no change, but among the metal oxides alone it was hardly better than predicting no change. Barriers for electrons failed the same check (1.6 eV off, no better than no change), and oxynitrides, the interface's own dipole and the other properties are unchecked.", "properties": {"barrier for holes": {"bar": "missed, with an error in a change of 0.63 eV, where 0.5 was allowed and predicting no change gives 1.03", "least_change_taken_as_resolved": "0.65 eV"}}, "failed": {"barrier for electrons": "an error in a change of 1.63 eV, against a bar of 0.50 and 1.60 for predicting no change"}}, "known_limit": "Against 12 measured cases on GaN and SiC, ten of this method's conduction edges were within about 0.8 eV, as often high as low. MgO's was about 3 eV too low, and that of an oxide of Al and Ti 1.5 eV too high. So a change in the barrier for electrons between insulators was no better than predicting none.", "caveats": ["By our own rule, a cell is partly crystallised if its cations' strongest Bragg peak is over half a perfect crystal's. Glassy ones have 0.15 to 0.4 of it, and some lie between.", "The hybrid's gaps of these glasses can miss those of real films by about 2 eV either way. Silica's is 9.9 eV against a measured 8.9 (Afanas'ev and Stesmans, 2000), and MgO's barriers on GaN are 2.3 eV for holes and 0.1 for electrons, against a measured 1.2 and 2.8 (Supardan and colleagues, 2019)."], "quench_ps": 13.8, "partly_crystallised": false, "density_g_cm3": 5.444, "optical_permittivity_zz": 4.373, "gap_ev": {"r2scan": 4.284, "hse06": 5.358, "dielectric_dependent_pbe0": 5.923, "dielectric_dependent_pbe0_with_vibrations": 5.541}, "cations": {"Hf": {"anions_around": 6.333, "median_bond_angstrom": 2.087}, "Zr": {"anions_around": 6.5, "median_bond_angstrom": 2.135}}, "largest_force_left_ev_angstrom": 0.049, "structure_from_learned_potential": {"lattice_angstrom": [[10.983, 0.0, 0.0], [0.0, 10.983, 0.0], [0.0, 0.0, 10.983]], "sites_fractional": [["O", 0.6569, 0.1673, 0.5824], ["O", 0.3115, 0.6767, 0.0226], ["O", 0.9044, 0.0999, 0.1542], ["Hf", 0.7413, 0.5006, 0.1119], ["Zr", 0.8548, 0.7502, 0.0492], ["O", 0.8224, 0.6606, 0.8845], ["Zr", 0.9573, 0.5152, 0.5224], ["Zr", 0.0073, 0.6719, 0.8117], ["O", 0.1929, 0.1865, 0.7946], ["O", 0.9094, 0.5775, 0.0978], ["Zr", 0.2971, 0.6493, 0.2054], ["O", 0.5688, 0.9451, 0.4832], ["O", 0.8232, 0.8348, 0.703], ["Zr", 0.0278, 0.9799, 0.048], ["O", 0.0595, 0.3569, 0.1067], ["O", 0.6197, 0.4989, 0.2863], ["O", 0.751, 0.1635, 0.3604], ["Zr", 0.4762, 0.9863, 0.6517], ["O", 0.9905, 0.8258, 0.9464], ["O", 0.3764, 0.627, 0.38], ["Zr", 0.084, 0.8151, 0.3024], ["Zr", 0.024, 0.5173, 0.2373], ["O", 0.4126, 0.5642, 0.7893], ["O", 0.2967, 0.6519, 0.616], ["O", 0.4303, 0.1341, 0.5314], ["O", 0.7367, 0.1728, 0.9573], ["O", 0.3446, 0.8812, 0.532], ["O", 0.7755, 0.3289, 0.1745], ["Zr", 0.4389, 0.4597, 0.3558], ["O", 0.2675, 0.8211, 0.2862], ["Zr", 0.7511, 0.4856, 0.8046], ["O", 0.1134, 0.6784, 0.1756], ["Zr", 0.238, 0.3432, 0.1298], ["O", 0.0888, 0.8579, 0.4772], ["Hf", 0.7276, 0.3555, 0.3485], ["Zr", 0.8432, 0.1762, 0.5381], ["Zr", 0.4929, 0.2982, 0.6011], ["O", 0.1179, 0.9927, 0.2204], ["O", 0.2361, 0.2201, 0.2734], ["Zr", 0.9097, 0.8225, 0.548], ["O", 0.641, 0.3445, 0.7466], ["O", 0.8829, 0.0086, 0.4741], ["Zr", 0.0426, 0.1102, 0.7393], ["Zr", 0.3426, 0.2348, 0.8644], ["Zr", 0.571, 0.8585, 0.0963], ["Zr", 0.8251, 0.9959, 0.2886], ["O", 0.644, 0.6192, 0.7331], ["O", 0.3241, 0.3981, 0.9526], ["O", 0.1139, 0.5317, 0.838], ["O", 0.3507, 0.3501, 0.7098], ["O", 0.0377, 0.6957, 0.6339], ["O", 0.7139, 0.6935, 0.1661], ["O", 0.8373, 0.5147, 0.3141], ["O", 0.2117, 0.4799, 0.2606], ["O", 0.8241, 0.3609, 0.5058], ["O", 0.4782, 0.7534, 0.2103], ["Zr", 0.3239, 0.8419, 0.9196], ["Zr", 0.5587, 0.0994, 0.3924], ["O", 0.5528, 0.2921, 0.3832], ["O", 0.0488, 0.1923, 0.5613], ["Zr", 0.2018, 0.824, 0.637], ["O", 0.3085, 0.1825, 0.0479], ["O", 0.4258, 0.957, 0.0521], ["O", 0.2055, 0.9524, 0.0126], ["O", 0.8263, 0.4069, 0.9583], ["O", 0.4061, 0.4832, 0.1589], ["O", 0.575, 0.7101, 0.458], ["O", 0.0318, 0.6345, 0.3869], ["O", 0.859, 0.1564, 0.7211], ["O", 0.9017, 0.5089, 0.7077], ["O", 0.529, 0.4732, 0.5356], ["O", 0.3302, 0.9389, 0.7608], ["O", 0.8306, 0.8189, 0.369], ["O", 0.9323, 0.8674, 0.1767], ["O", 0.5236, 0.8049, 0.6869], ["O", 0.6546, 0.9696, 0.2377], ["O", 0.9949, 0.1223, 0.9312], ["Zr", 0.6804, 0.1596, 0.7904], ["Zr", 0.675, 0.7974, 0.8034], ["O", 0.4827, 0.1614, 0.7681], ["O", 0.0226, 0.3822, 0.3756], ["O", 0.0619, 0.9438, 0.694], ["O", 0.1872, 0.7601, 0.8158], ["Zr", 0.4406, 0.5545, 0.9668], ["O", 0.3349, 0.355, 0.4672], ["Zr", 0.8837, 0.2445, 0.0346], ["Zr", 0.4918, 0.6365, 0.6242], ["Zr", 0.4407, 0.8284, 0.3846], ["Hf", 0.1611, 0.2982, 0.4502], ["O", 0.7236, 0.8647, 0.9826], ["O", 0.6288, 0.9831, 0.7715], ["O", 0.1272, 0.439, 0.5784], ["O", 0.8224, 0.6491, 0.5192], ["Zr", 0.7235, 0.6658, 0.3627], ["O", 0.4227, 0.0125, 0.2991], ["O", 0.5103, 0.7603, 0.9379], ["Zr", 0.2404, 0.5045, 0.715], ["Zr", 0.2902, 0.0432, 0.173], ["O", 0.6187, 0.5168, 0.9791]]}, "structure_after_r2scan": {"lattice_angstrom": [[11.044, -0.093, -0.08], [-0.093, 10.948, -0.129], [-0.08, -0.129, 10.922]], "sites_fractional": [["O", 0.6599, 0.1685, 0.58], ["O", 0.3083, 0.6787, 0.0243], ["O", 0.9098, 0.1009, 0.1563], ["Hf", 0.7357, 0.4976, 0.1101], ["Zr", 0.8528, 0.7492, 0.0516], ["O", 0.8199, 0.661, 0.8851], ["Zr", 0.9561, 0.5215, 0.522], ["Zr", 0.0058, 0.6704, 0.8125], ["O", 0.1946, 0.182, 0.7926], ["O", 0.9031, 0.5771, 0.1013], ["Zr", 0.2941, 0.6465, 0.2066], ["O", 0.5691, 0.9433, 0.4855], ["O", 0.8227, 0.8372, 0.7056], ["Zr", 0.0308, 0.9806, 0.0506], ["O", 0.0543, 0.3569, 0.1013], ["O", 0.62, 0.4941, 0.2807], ["O", 0.7548, 0.1657, 0.3604], ["Zr", 0.4745, 0.9842, 0.6525], ["O", 0.9903, 0.8236, 0.9507], ["O", 0.3807, 0.6207, 0.381], ["Zr", 0.0854, 0.8135, 0.3033], ["Zr", 0.0209, 0.5147, 0.2361], ["O", 0.4137, 0.5656, 0.7883], ["O", 0.2927, 0.6483, 0.6194], ["O", 0.4337, 0.1309, 0.5311], ["O", 0.7381, 0.1679, 0.9588], ["O", 0.3466, 0.8741, 0.5342], ["O", 0.7792, 0.329, 0.1746], ["Zr", 0.4393, 0.453, 0.3521], ["O", 0.2666, 0.8111, 0.2975], ["Zr", 0.7487, 0.4882, 0.8032], ["O", 0.1113, 0.6752, 0.1745], ["Zr", 0.2357, 0.3464, 0.1213], ["O", 0.0906, 0.8593, 0.479], ["Hf", 0.728, 0.3549, 0.3482], ["Zr", 0.8453, 0.1827, 0.5401], ["Zr", 0.4949, 0.2977, 0.6], ["O", 0.1282, 0.9887, 0.2206], ["O", 0.236, 0.222, 0.2603], ["Zr", 0.9128, 0.8298, 0.5522], ["O", 0.638, 0.3449, 0.7445], ["O", 0.885, 0.0133, 0.4763], ["Zr", 0.0403, 0.1093, 0.7416], ["Zr", 0.3453, 0.236, 0.8599], ["Zr", 0.571, 0.8573, 0.0981], ["Zr", 0.8292, 0.997, 0.2905], ["O", 0.6426, 0.6192, 0.7285], ["O", 0.315, 0.4045, 0.9421], ["O", 0.1102, 0.5308, 0.8397], ["O", 0.3512, 0.3475, 0.7048], ["O", 0.0357, 0.6959, 0.6334], ["O", 0.7112, 0.693, 0.1664], ["O", 0.8372, 0.5157, 0.3208], ["O", 0.2084, 0.4785, 0.2573], ["O", 0.8242, 0.3659, 0.5079], ["O", 0.4752, 0.7528, 0.2093], ["Zr", 0.3226, 0.8437, 0.9217], ["Zr", 0.5645, 0.0968, 0.3947], ["O", 0.5533, 0.2884, 0.3793], ["O", 0.0472, 0.1958, 0.5635], ["Zr", 0.2017, 0.8199, 0.6375], ["O", 0.3205, 0.1903, 0.0433], ["O", 0.4294, 0.958, 0.0526], ["O", 0.2074, 0.9608, 0.0085], ["O", 0.8195, 0.4041, 0.9562], ["O", 0.4017, 0.4813, 0.1545], ["O", 0.5777, 0.7105, 0.4581], ["O", 0.0341, 0.6344, 0.387], ["O", 0.8596, 0.1622, 0.7238], ["O", 0.9, 0.5128, 0.7088], ["O", 0.5287, 0.4715, 0.5328], ["O", 0.3295, 0.9366, 0.7619], ["O", 0.8333, 0.8207, 0.3708], ["O", 0.9343, 0.8697, 0.1792], ["O", 0.521, 0.8035, 0.6905], ["O", 0.6571, 0.9686, 0.2419], ["O", 0.997, 0.1208, 0.9329], ["Zr", 0.6818, 0.1613, 0.7903], ["Zr", 0.6757, 0.7991, 0.8027], ["O", 0.4846, 0.1598, 0.7678], ["O", 0.021, 0.3808, 0.3739], ["O", 0.0578, 0.9416, 0.6925], ["O", 0.1842, 0.7597, 0.8173], ["Zr", 0.4395, 0.5604, 0.9669], ["O", 0.3336, 0.3505, 0.4613], ["Zr", 0.8864, 0.2447, 0.0358], ["Zr", 0.488, 0.6366, 0.6198], ["Zr", 0.4419, 0.8266, 0.3848], ["Hf", 0.1567, 0.3031, 0.455], ["O", 0.7229, 0.8632, 0.9858], ["O", 0.631, 0.9843, 0.7688], ["O", 0.1275, 0.4414, 0.58], ["O", 0.8247, 0.6542, 0.521], ["Zr", 0.7245, 0.667, 0.3639], ["O", 0.4236, 0.0111, 0.2994], ["O", 0.5082, 0.7572, 0.9398], ["Zr", 0.2417, 0.5021, 0.7239], ["Zr", 0.2957, 0.053, 0.1704], ["O", 0.6144, 0.515, 0.9765]]}, "run_times": ["r²SCAN and HSE06 on the channel's crystal in our DFT code (8 atoms): 8 s on 16 vCPUs (Intel Xeon).", "melt, quench and vibrations of the glass with PET-MAD, 6 runs (99 atoms): 2,124 to 2,845 s each on 4 vCPUs (AMD EPYC).", "r²SCAN relaxation of the glass in our DFT code, 6 runs (99 atoms): 138 to 307 s each on 16 vCPUs (AMD EPYC).", "levels of the glass in our DFT code, once with HSE06 and twice with dielectric-dependent PBE0, 6 runs (99 atoms): 221 to 571 s each on 16 vCPUs (AMD EPYC, Intel Xeon).", "melt and quench of the insulator on the channel with PET-MAD, 10 runs (273 atoms): 1,238 to 2,720 s each on 16 vCPUs (AMD EPYC).", "r²SCAN relaxation of the stack in our DFT code, 10 runs (369 atoms): 180 to 491 s each on 16 vCPUs (AMD EPYC)."]}